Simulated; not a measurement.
{"formula": "LaMg9Ni3", "space_group": "C2/m", "property": "optical response and colour of a metal", "method": {"name": "r²SCAN", "program": "dft", "known_error": "In our tests on 21 metals, its reflectance near 633 nm missed the measured one by 4 percentage points in the median, but by 19 to 28 in copper, TiN and AuAl₂, and in an earlier test by 38 in VN."}, "notes": ["The spectrum is that of independent particles, without local fields or spin–orbit coupling. The free electrons' damping isn't calculated, but taken as 0.1 eV. The transitions between bands are smeared by 0.1 eV, and their lifetimes, which would smooth peaks and dips, are left out.", "A reflectance is a flat surface's at normal incidence, and the colour is that of its mirror reflection in daylight. They and ε are means over polarisations. The film is free-standing and has that mean ε, and the sunlight is AM1.5G. The sphere is far smaller than the wavelength, and a value for a range is a mean over photon energy. The dip is the lowest clear local minimum from 390 to 750 nm, and its place is only rough.", "r²SCAN misplaces the f levels of La, so the transitions from or to them are unreliable.", "The lowest plasmon is taken as the first energy at which ε₁ rises through zero with an ε₂ under 2, or under 5 if that zero is sharp. The strongest peak of energy loss can lie far higher. Over 8 eV ε₁ often grazes zero, so the plasmon can be many eV wide, and another zero could have counted. Its energy hasn't been tested against measurement."], "structure": {"cell": {"a": 5.416, "b": 14.004, "c": 7.101, "beta": 110.56}, "sites": [["La", "2a", 0, 0, 0], ["Mg", "2c", 0, 0, 0.5], ["Mg", "8j", 0.0881, 0.3855, 0.2145], ["Mg", "8j", 0.1544, 0.1806, 0.3234], ["Ni", "2d", 0, 0.5, 0.5], ["Ni", "4e", 0.25, 0.25, 0]], "relaxed_in": "r²SCAN", "starting_structure": "a calculated one from the Alexandria database"}, "values": {"unscreened_plasma_energy_of_free_electrons_eV": 3.41, "least_unscreened_plasma_energy_over_polarisations_eV": 3.08, "polarisation_of_plasmon_and_onset": "in the direction in which the crystal conducts best", "lowest_plasmon_eV": 11.62, "interband_onset_eV": null, "reflectance_percent": {"450 nm": 62, "550 nm": 66, "633 nm": 62, "650 nm": 62}, "permittivity_at_633_nm": {"ε1": -6.8, "ε2": 21}, "dip_in_reflectance": {"wavelength_nm": 720, "reflectance_percent": 61}, "interband_ε2": {"0.5 eV": 130, "0.75 eV": 63, "1 eV": 34, "1.25 eV": 23, "1.5 eV": 21, "2 eV": 21, "3 eV": 10, "5 eV": 3.5}, "plasmonic_quality_−ε1/ε2_at_633_nm": 0.32, "colour_CIELAB": {"L*": 84, "a*": -3, "b*": 2, "C*": 4}, "sunlight_absorbed_by_an_opaque_piece_percent": 32, "daylight_through_a_10_nm_film_percent": 22, "width_of_hyperbolic_range_eV": 0.0, "absorption_of_a_small_sphere_in_water_um2_per_um3": {"400 to 700 nm": 17, "700 to 1350 nm": 5.1}, "mean_interband_ε2_from_800_to_2500_nm": 46}, "ground_state": {"method": "r²SCAN", "program": "dft", "energy_above_hull_meV_per_atom": 63, "magnetic_order": "none"}, "notes_on_the_results": {"notes": ["The free electrons' plasma energy is 3.41 eV (3.9 nearly perpendicular to the ab plane, 3.2 at 3° from a and 3.1 along b). The plasmon is given for light polarised in the direction in which the crystal conducts best. With the transitions between bands, the lowest plasmon lies at 11.62 eV, where that polarisation's ε₁ rises through zero and ε₂, with the free electrons' part, is 0.46.", "For light polarised in the direction in which the crystal conducts best, the ε₂ of the transitions between bands is already over 1 at 0.3 eV, the lowest energy that is looked at, so no onset is given. A clear window, in which it stays under 1 just above the plasmon, is looked for only where the plasmon lies under 5 eV.", "At 633 nm, depending on the polarisation, the reflectance runs from 58 to 64%, a contrast of 5 points by the unrounded values.", "The absorption of a small sphere of it in water has no strong, clear peak between 0.5 and 5 eV, but rises to 151 μm² per μm³ by 5 eV. The sphere's plasmon needs ε₁ near −3.5 and a small ε₂."]}, "run_times": {"this_property": ["r²SCAN single point with independent-particle optics (13 atoms, 270 k-points, 179 bands, k·p interpolation between the k-points): 66 s on 16 vCPUs (Intel Xeon)."]}}